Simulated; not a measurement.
{"formula": "SrAg2SiSe2S2", "space_group": "C2", "property": "relaxed structure and formation energy", "method": {"name": "r²SCAN", "program": "dft", "known_error": "On compounds other than oxides and halides in our tests, it missed measured formation enthalpies by 0.06 eV per atom and volumes by 1.6% on average. Its competing phases and elements may have used any of our builds. Put on one zero, their energies agreed within 0.13 meV per atom in nine of ten, but about one magnetic run in fifty ended in another state."}, "notes": ["A learned potential took the relaxation's first steps, and DFT finished it. No distortion of lower symmetry was looked for, except any that an order of spins or orbitals brings, so the crystal may be unstable against one.", "The hull is built from a list of measured and predicted phases of these elements, in the same method. Most of those were relaxed by a learned potential and then loosely by DFT, which in a few left the potential's cell as it was.", "In our tests the cohesive energies of 22 transition metals missed by 0.4 eV per atom on average, and a compound carries its elements' errors in proportion.", "Our list of phases has no other structure of this formula, so none was compared.", "r²SCAN puts Cu's and Ag's filled d levels too high, so such a compound's gap is typically 0.6 to 1.1 eV too narrow, and can close."], "structure": {"cell": {"a": 10.352, "b": 6.9, "c": 7.039, "beta": 131.32}, "sites": [["Ag", "4c", 0.1958, 0, 0.6815], ["Sr", "2a", 0, 1.0045, 0], ["Si", "2b", 0, 0.4922, 0.5], ["Se", "4c", 0.1583, 0.6876, 0.849], ["S", "4c", 0.1621, 0.3183, 0.4833]], "relaxed_in": "r²SCAN", "before_relaxation": {"source": "a calculated one from the Open Quantum Materials Database", "space_group": "C2", "cell": {"a": 10.431, "b": 6.93, "c": 7.114, "beta": 131.33}, "sites": [["Ag", "4c", 0.1964, 0, 0.6842], ["Sr", "2a", 0, 0.9963, 0], ["Si", "2b", 0, 0.4881, 0.5], ["Se", "4c", 0.1605, 0.6846, 0.8486], ["S", "4c", 0.1625, 0.3156, 0.4832]]}}, "values": {"formation_energy_eV_per_atom": -0.944, "energy_above_hull_meV_per_atom": 22, "cohesive_energy_eV_per_atom": 3.84, "band_gap_eV": 0.86, "gap_is_direct": false, "least_direct_gap_eV": 1.27, "density_g_per_cm3": 4.87, "volume_Å3_per_atom": 23.6, "magnetic_order": "none", "dimensions_of_bonding": 3, "is_polar": true, "nearest_neighbours_Å": {"Si–S": 2.13, "Si–Se": 2.28, "Ag–S": 2.5, "Sr–Se": 3.21}, "neighbours": {"Ag": "2 S at 2.50 and 2.71 Å, 2 Se at 2.61 and 2.88 Å and 1 Ag at 3.05 Å [AgS₂Se₂, with angles of 89 to 166°]", "Sr": "4 Se (2 at 3.21 and 2 at 3.30 Å) and 4 S (2 at 3.21 and 2 at 3.40 Å) [SrSe₄S₄ triangular dodecahedron]", "Si": "2 S at 2.13 Å and 2 Se at 2.28 Å [SiS₂Se₂ tetrahedron]", "Se": "1 Si at 2.28 Å, 2 Ag at 2.61 and 2.88 Å and 2 Sr at 3.21 and 3.30 Å", "S": "1 Si at 2.13 Å, 2 Ag at 2.50 and 2.71 Å and 2 Sr at 3.21 and 3.40 Å"}, "shortest_distances_of_other_pairs_Å": {"Ag–Si": 3.72, "Ag–Sr": 3.78, "Sr–Si": 3.89}, "lowest_mixture_of_other_formulas": [{"formula": "Ag8SiSe6", "space_group": "Pmn2_1", "share_of_atoms": 0.469, "formation_energy_eV_per_atom": -0.249, "structure_is_from": "Alexandria"}, {"formula": "Sr2SiSe2S2", "space_group": "P2_1/m", "share_of_atoms": 0.219, "formation_energy_eV_per_atom": -1.73, "structure_is_by_analogy": true}, {"formula": "SrSi2S5", "space_group": "I-42d", "share_of_atoms": 0.167, "formation_energy_eV_per_atom": -1.229, "structure_is_from": "our own calculations"}, {"formula": "Sr2SiS4", "space_group": "P2_1/m", "share_of_atoms": 0.146, "formation_energy_eV_per_atom": -1.819, "structure_is_from": "the Materials Project"}], "energy_above_that_mixture_meV_per_atom": 22}, "notes_on_the_results": {"notes": ["Through its 2 Se and 2 S, Ag shares edges with 4 Sr, and corners with 4 Ag (Ag–S/Se–Ag 137 to 140°) and 4 Si. Through its 4 Se and 4 S, Sr shares edges with 8 Ag and 2 Si, and corners with 8 Sr and 4 Si. Through its 2 Se and 2 S, Si shares edges with 2 Sr, and corners with 8 Ag and 4 Sr.", "The formation energy is relative to fcc Ag, fcc Sr (ferromagnetic in r²SCAN, unlike the real metal; the moments lower that metal by about 8 meV per Sr atom), diamond Si, trigonal Se and orthorhombic S₈.", "No moments survive from a start with parallel spins.", "The band gap is indirect, from the zone-boundary point k = (1, 0, 0) to Γ. The least direct gap lies at the zone-boundary point k = (1, 0, 0). Here k is in the reciprocal axes of the conventional cell."]}, "run_times": {"relaxation_and_ground_state": ["The learned potential PET-MAD, first guess at the structure, which DFT may not use (8 atoms): 14 s on 4 vCPUs (AMD EPYC).", "r²SCAN single point, 2 runs (8 atoms): 18 s (60 k-points, spin-polarised) and 20 s (192 k-points) on 4 vCPUs (AMD EPYC).", "r²SCAN relaxation (8 atoms, 60 k-points, 7 steps): 27 s on 4 vCPUs (AMD EPYC).", "r²SCAN single point with band energies (8 atoms, 5×5×5 k-mesh, bands at 187 k-points): 12 s on 16 vCPUs (AMD EPYC).", "r²SCAN single point with band energies (8 atoms, 5×5×5 k-mesh, bands at 10 k-points): 14 s on 4 vCPUs (AMD EPYC).", "Together these used 9.4 vCPU-minutes."]}}